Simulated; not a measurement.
{"subject": "A step of wet etching: the Si–Cl bond of Si(OSiH₃)₂(OH)–Cl, attacked in water by F⁻, with 3 further water molecules", "context": "The cluster is a free molecule that stands for one site of SiO₂ with leftover Cl, with no lattice to hold it. The etchant is met in ammonium fluoride and buffered HF. Clusters and etchants are crossed systematically, so this needn't be a workable etch, and one step's rate isn't a film's etch rate.", "cluster_smiles": "O[Si:1](O[SiH3])(O[SiH3])[Cl:2]", "etchant_smiles": "[F-:3]", "numbered_atoms": "1 is the centre, 2 leaves it, and 3 or an atom like it attacks. Protons on N, O, S and halogens are free to move, so the names are of the starting forms.", "total_charge": -1, "method": {"search": "A learned potential (OrbMol-v2), with a correction for the solvent that we fitted to DFT, searched at random for the complexes, intermediates and saddles, with protons passing directly or by way of the other molecules. It kept only paths on which the named etchant breaks the named bond, though a water may bind the centre too, and which leave the cluster's other bonds whole. So an attack by another of the molecules, on another bond or on a capping group may be faster. Most of that search ran on a quicker network that we taught to copy the potential, which then refined the lowest. All structures are closed shells, so no path by way of radicals, or of the solid's own electrons and holes, was searched.", "structures_and_vibrations": "B3LYP-D4 in PySCF, in a C-PCM continuum of water with SMD's radii (but at least 2 Å for metals), then converged the lowest candidates, followed each saddle downhill to both its ends by relaxations in short steps, and gave the vibrations, by differences of its forces. Its basis is def2-SVP on H to F, and def2-TZVP on heavier atoms without the main groups' f functions, with diffuse functions on N, chalcogens and halogens. Every structure, vibration and energy here is from DFT or beyond. ", "energies": "Final energies are single points by PySCF, in the def2-TZVPD basis with density fitting, in SMD's continuum of water at 25 °C, with SMD18's radii for Br and I and at least 2 Å for each metal. Elements past Kr have def2's scalar-relativistic core potentials, and there is no other relativity, no spin–orbit coupling and no counterpoise correction. The second continuum is C-PCM, with 1.2 times the van der Waals radii (1.32 Å for H, and at least 2.4 Å for metals) and no surface tensions. The values in a vacuum are on the same structures. There most ions with two or more negative charges don't bind their last electrons, which only the basis holds in. CCSD(T) is a composite estimate of its basis limit in a vacuum, with ωB97M-V's solvation energy added: Hartree–Fock in quadruple zeta, MP2's correlation extrapolated from triple and quadruple zeta (both by PySCF), and Psi4's DLPNO-CCSD(T) less its local MP2 in triple zeta, with its normal cut-offs, but for a tight one on pairs and looser ones on triples. The bases are jun-cc-pV(n+d)Z for H, B to F and Al to Cl, cc-pwCVnZ for the d block, and aug-cc-pwCVnZ less its highest diffuse shell for the heavier p block, with core potentials from Cu on. The d block's outer cores and the heavier p block's d shells are correlated, and other cores are frozen. On 14 small reactions of ours, the local approximation was 0.014 eV (0.6% of their mean size) from canonical CCSD(T) on average, and at most 0.04 eV (3%), and bound every complex a little too weakly.", "charges_and_bond_orders": "Charges, Wiberg's bond orders (both in intrinsic atomic orbitals) and frontier levels are ωB97M-V's in SMD. Atoms are numbered by their lines in that point's own structure, and angles are in degrees.", "free_energies": "A free energy adds to each method's energy the zero-point and thermal terms of a rigid rotor and harmonic oscillator, with Grimme's free-rotor entropy for soft modes, at 1 mol/L. Each state is the lowest arrangement that was found for it, with no symmetry number or entropy of conformers, so values are for one bond. Changes of conformer and of hydrogen bonds, the moves of protons away from an intermediate's centre or within the reactants' and products' complexes, and a metal's uptake of water are all taken to be fast.", "barriers_and_rates": "The barrier is the largest rise in free energy along the path, from the separate reactants, their complex, or any intermediate that is reached before that rise's top. B3LYP-D4, with estimated thermal terms, judges which minima off the path are so reached. But where such a minimum seemed deep enough to raise the barrier, and its way in lay within about 30 kJ/mol of that top, ωB97M-V at 25 °C settles it for all methods. Every method's barrier is along the path that is lowest by ωB97M-V, which needn't be its own lowest. Rates are Eyring's, with no tunnelling or recrossing. The continuum is that of pure water at 25 °C at every temperature, which is a rough stand-in for a hot or concentrated bath, and its own entropy is counted in the energy. Bringing molecules together costs a gas's entropy here, so a barrier from the separate reactants probably grows too fast with temperature, by roughly 15 kJ/mol in 100 K, and these rates give no reliable activation energy."}, "known_errors": "These calculations missed their check against measurements, in every method. On 31 measured rates of molecules in water, ωB97M-V's barriers are 13 kJ/mol (17%) off on average, which is over a hundredfold in rate. It orders 49 of 53 clearly different pairs of molecules' rates rightly, but its differences are about as far off as the measured ones are large. Against 19 etch rates of Si, Ge and their compounds, each taken as one site's barrier, it's 27 kJ/mol (30%) off, and orders only 16 of 21 clear pairs rightly, so it doesn't predict selectivities. Its 22 activation energies are 30 kJ/mol (51%) too low on average. No molecule tested an oxidation, fluoride's attack on Si, or any bond of Si or Ge but Si–O, and nothing tested HfO₂, ZrO₂, a low-k film or any III–V compound but AlN. In our own tests, three new searches in place of the one, with an earlier and less thorough way of following them up, moved 102 barriers by 4 kJ/mol (6%) on average, 13 of them by over 10, and by at most 26. Converging and vibrating the structures again in a triple-zeta basis on every atom moved 21 smaller cases' barriers by 1.2 kJ/mol (1.4%) on average, and by at most 4. The forces leave out the grid's response. Adding it, on a finer grid, moved 34 structures' free energies by 0.3 kJ/mol on average (0.4% of a typical barrier), and by at most 3.", "separate_reactants": {"about": "The zero of every level is the cluster alone at 1 mol/L, and the etchant together with its waters at 1 mol/L, each in the continuum.", "cluster": {"centre": "Si2", "centre's_charge": 1.8, "centre's_neighbours": [{"atoms": "Si2–Cl3", "group": "Cl, which leaves", "length_ang": 2.073, "bond_order": 0.83, "charge": -0.38, "hydrogen_bonds_accepted": 0}, {"atoms": "Si2–O1", "group": "OH", "length_ang": 1.623, "bond_order": 0.77, "charge": -0.9, "hydrogen_bonds_accepted": 0, "angle_from_the_leaving_atom": 110}, {"atoms": "Si2–O4", "group": "O(Si)", "length_ang": 1.608, "bond_order": 0.74, "charge": -1.02, "hydrogen_bonds_accepted": 0, "angle_from_the_leaving_atom": 108}, {"atoms": "Si2–O6", "group": "O(Si)", "length_ang": 1.605, "bond_order": 0.75, "charge": -1.01, "hydrogen_bonds_accepted": 0, "angle_from_the_leaving_atom": 109}], "highest_filled_eV": -11.177, "lowest_empty_eV": 0.608}, "etchant_with_its_waters": {"molecules": "F⁻ + 3 H₂O", "highest_filled_eV": -11.043, "imaginary_modes_counted_as_real_per_cm": ["44i"]}}, "mechanism": "associative: the centre takes a new group, and the bond breaks afterwards", "lowest_path_found": [{"point": "the reactants' complex", "molecules": "Si₃H₇O₃Cl + F⁻ + 3 H₂O", "free_energy_at_25_C_kJ_per_mol": {"ωB97M-V": 20.0, "PBE0-D3(BJ)": 18.5, "r²SCAN-D4": 12.4, "LC-ωPBE-D3(BJ)": 24.4, "CCSD(T)": 25.6, "ωB97M-V in C-PCM": 18.3}, "energy_without_thermal_terms_by_ωB97M-V_kJ_per_mol": -54.8, "centre": "Si2", "centre's_charge": 1.77, "centre's_neighbours": [{"atoms": "Si2–Cl7", "group": "Cl, which leaves", "length_ang": 2.076, "bond_order": 0.83, "charge": -0.38, "hydrogen_bonds_accepted": 0}, {"atoms": "Si2–O1", "group": "OH", "length_ang": 1.601, "bond_order": 0.85, "charge": -0.95, "hydrogen_bonds_accepted": 0, "angle_from_the_leaving_atom": 107}, {"atoms": "Si2–O3", "group": "O(Si)", "length_ang": 1.63, "bond_order": 0.7, "charge": -1.01, "hydrogen_bonds_accepted": 1, "angle_from_the_leaving_atom": 107}, {"atoms": "Si2–O5", "group": "O(Si)", "length_ang": 1.614, "bond_order": 0.73, "charge": -1.01, "hydrogen_bonds_accepted": 0, "angle_from_the_leaving_atom": 108}]}, {"point": "saddle 1", "what": "Between the two ends of its descents, Si2–F8 forms.", "unstable_mode_per_cm": "135i", "that_mode_mostly_changes": ["Si2–F8"], "free_energy_at_25_C_kJ_per_mol": {"ωB97M-V": 23.0, "PBE0-D3(BJ)": 33.8, "r²SCAN-D4": 21.9, "LC-ωPBE-D3(BJ)": 36.1, "CCSD(T)": 32.2, "ωB97M-V in C-PCM": 19.3}, "energy_without_thermal_terms_by_ωB97M-V_kJ_per_mol": -56.6, "centre": "Si2", "centre's_charge": 1.77, "centre's_neighbours": [{"atoms": "Si2–Cl7", "group": "Cl, which leaves", "length_ang": 2.141, "bond_order": 0.73, "charge": -0.45, "hydrogen_bonds_accepted": 0}, {"atoms": "Si2–O1", "group": "OH", "length_ang": 1.631, "bond_order": 0.78, "charge": -0.91, "hydrogen_bonds_accepted": 0, "angle_from_the_leaving_atom": 97}, {"atoms": "Si2–O3", "group": "O(Si)", "length_ang": 1.628, "bond_order": 0.72, "charge": -1.01, "hydrogen_bonds_accepted": 0, "angle_from_the_leaving_atom": 99}, {"atoms": "Si2–O5", "group": "O(Si)", "length_ang": 1.628, "bond_order": 0.72, "charge": -1.01, "hydrogen_bonds_accepted": 0, "angle_from_the_leaving_atom": 99}, {"atoms": "Si2–F8", "group": "F", "length_ang": 2.273, "bond_order": 0.17, "charge": -0.64, "hydrogen_bonds_accepted": 2, "angle_from_the_leaving_atom": 178}]}, {"point": "intermediate 1", "what": "an adduct", "molecules": "Si₃H₇O₃ClF⁻ + 3 H₂O", "free_energy_at_25_C_kJ_per_mol": {"ωB97M-V": -14.0, "PBE0-D3(BJ)": -2.7, "r²SCAN-D4": -10.9, "LC-ωPBE-D3(BJ)": 1.4, "CCSD(T)": -10.3, "ωB97M-V in C-PCM": -21.1}, "energy_without_thermal_terms_by_ωB97M-V_kJ_per_mol": -86.0, "centre": "Si2", "centre's_charge": 1.85, "centre's_neighbours": [{"atoms": "Si2–Cl7", "group": "Cl, which leaves", "length_ang": 2.48, "bond_order": 0.41, "charge": -0.62, "hydrogen_bonds_accepted": 0}, {"atoms": "Si2–O1", "group": "OH", "length_ang": 1.651, "bond_order": 0.75, "charge": -0.9, "hydrogen_bonds_accepted": 0, "angle_from_the_leaving_atom": 85}, {"atoms": "Si2–O3", "group": "O(Si)", "length_ang": 1.633, "bond_order": 0.71, "charge": -1.01, "hydrogen_bonds_accepted": 0, "angle_from_the_leaving_atom": 88}, {"atoms": "Si2–O5", "group": "O(Si)", "length_ang": 1.633, "bond_order": 0.71, "charge": -1.01, "hydrogen_bonds_accepted": 0, "angle_from_the_leaving_atom": 88}, {"atoms": "Si2–F8", "group": "F", "length_ang": 1.715, "bond_order": 0.48, "charge": -0.6, "hydrogen_bonds_accepted": 2, "angle_from_the_leaving_atom": 179}]}, {"point": "saddle 2", "what": "Between the two ends of its descents, Si2–Cl7 breaks.", "unstable_mode_per_cm": "69i", "that_mode_mostly_changes": ["Si2–Cl7"], "free_energy_at_25_C_kJ_per_mol": {"ωB97M-V": -7.7, "PBE0-D3(BJ)": 2.3, "r²SCAN-D4": -7.3, "LC-ωPBE-D3(BJ)": 9.4, "CCSD(T)": -3.6, "ωB97M-V in C-PCM": -17.6}, "energy_without_thermal_terms_by_ωB97M-V_kJ_per_mol": -83.6, "centre": "Si2", "centre's_charge": 1.86, "centre's_neighbours": [{"atoms": "Si2–Cl7", "group": "Cl, which leaves", "length_ang": 2.564, "bond_order": 0.38, "charge": -0.69, "hydrogen_bonds_accepted": 0}, {"atoms": "Si2–O1", "group": "OH", "length_ang": 1.659, "bond_order": 0.71, "charge": -0.86, "hydrogen_bonds_accepted": 2, "angle_from_the_leaving_atom": 83}, {"atoms": "Si2–O3", "group": "O(Si)", "length_ang": 1.631, "bond_order": 0.72, "charge": -1.01, "hydrogen_bonds_accepted": 0, "angle_from_the_leaving_atom": 86}, {"atoms": "Si2–O5", "group": "O(Si)", "length_ang": 1.629, "bond_order": 0.72, "charge": -1.01, "hydrogen_bonds_accepted": 0, "angle_from_the_leaving_atom": 86}, {"atoms": "Si2–F8", "group": "F", "length_ang": 1.685, "bond_order": 0.51, "charge": -0.6, "hydrogen_bonds_accepted": 1, "angle_from_the_leaving_atom": 175}]}, {"point": "the products' complex", "molecules": "Si₃H₇O₃F + Cl⁻ + 3 H₂O", "free_energy_at_25_C_kJ_per_mol": {"ωB97M-V": -53.3, "PBE0-D3(BJ)": -48.7, "r²SCAN-D4": -56.1, "LC-ωPBE-D3(BJ)": -40.2, "CCSD(T)": -51.1, "ωB97M-V in C-PCM": -66.3}, "energy_without_thermal_terms_by_ωB97M-V_kJ_per_mol": -132.6, "centre": "Si2", "centre's_charge": 2.0, "centre's_neighbours": [{"atoms": "Si2–Cl7", "group": "Cl, which leaves", "length_ang": 3.832, "bond_order": 0, "charge": -0.77, "hydrogen_bonds_accepted": 2}, {"atoms": "Si2–O1", "group": "OH", "length_ang": 1.614, "bond_order": 0.79, "charge": -0.92, "hydrogen_bonds_accepted": 1}, {"atoms": "Si2–O3", "group": "O(Si)", "length_ang": 1.608, "bond_order": 0.74, "charge": -1.02, "hydrogen_bonds_accepted": 0}, {"atoms": "Si2–O5", "group": "O(Si)", "length_ang": 1.604, "bond_order": 0.75, "charge": -1.01, "hydrogen_bonds_accepted": 0}, {"atoms": "Si2–F8", "group": "F", "length_ang": 1.616, "bond_order": 0.61, "charge": -0.59, "hydrogen_bonds_accepted": 0}]}], "barrier": {"at_25_C_kJ_per_mol": {"ωB97M-V": 23.0, "PBE0-D3(BJ)": 33.8, "r²SCAN-D4": 21.9, "LC-ωPBE-D3(BJ)": 36.1, "CCSD(T)": 32.2, "ωB97M-V in C-PCM": 19.3}, "range_over_the_methods_kJ_per_mol": 16.8, "that_range_as_percent_of_ωB97M-V's_barrier": 73, "by_ωB97M-V_it_runs": "from the separate reactants to saddle 1", "its_parts_by_ωB97M-V_kJ_per_mol": {"energy_in_a_vacuum": -142.2, "the_continuum": 85.6, "zero_point_energy": 15.7, "thermal_enthalpy": -5.6, "minus_T_times_entropy": 69.6}, "the_same_rise_by_the_structures'_B3LYP-D4_kJ_per_mol": 46.1}, "rates": [{"celsius": 25, "barrier_by_ωB97M-V_kJ_per_mol": 23.0, "log10_of_the_rate_per_second_with_1_mol_per_L_of_etchant": {"ωB97M-V": 8.8, "PBE0-D3(BJ)": 6.9, "r²SCAN-D4": 9.0, "LC-ωPBE-D3(BJ)": 6.5, "CCSD(T)": 7.2, "ωB97M-V in C-PCM": 9.4}, "log10_of_the_dilute_rate_constant_from_the_separate_reactants_by_ωB97M-V_L_per_mol_s": 8.8}, {"celsius": 80, "barrier_by_ωB97M-V_kJ_per_mol": 34.9, "log10_of_the_rate_per_second_with_1_mol_per_L_of_etchant": {"ωB97M-V": 7.7, "PBE0-D3(BJ)": 6.1, "r²SCAN-D4": 7.9, "LC-ωPBE-D3(BJ)": 5.8, "CCSD(T)": 6.4, "ωB97M-V in C-PCM": 8.3}}], "another_path": {"mechanism": "direct: no adduct of the new group was found to lie on the path", "points": ["the reactants' complex", {"point": "saddle 3", "what": "Between the two ends of its descents, Si2–F8 forms and Si2–Cl7 breaks.", "unstable_mode_per_cm": "178i", "that_mode_mostly_changes": ["Si2–F8"], "free_energy_at_25_C_kJ_per_mol": {"ωB97M-V": 37.2, "PBE0-D3(BJ)": 45.2, "r²SCAN-D4": 35.0, "LC-ωPBE-D3(BJ)": 46.3, "CCSD(T)": 45.9, "ωB97M-V in C-PCM": 37.3}, "energy_without_thermal_terms_by_ωB97M-V_kJ_per_mol": -36.4, "centre": "Si2", "centre's_charge": 1.78, "centre's_neighbours": [{"atoms": "Si2–Cl7", "group": "Cl, which leaves", "length_ang": 2.162, "bond_order": 0.7, "charge": -0.47, "hydrogen_bonds_accepted": 0}, {"atoms": "Si2–O1", "group": "OH", "length_ang": 1.622, "bond_order": 0.81, "charge": -0.91, "hydrogen_bonds_accepted": 0, "angle_from_the_leaving_atom": 97}, {"atoms": "Si2–O3", "group": "O(Si)", "length_ang": 1.62, "bond_order": 0.72, "charge": -1.01, "hydrogen_bonds_accepted": 0, "angle_from_the_leaving_atom": 99}, {"atoms": "Si2–O5", "group": "O(Si)", "length_ang": 1.622, "bond_order": 0.72, "charge": -1.01, "hydrogen_bonds_accepted": 0, "angle_from_the_leaving_atom": 99}, {"atoms": "Si2–F8", "group": "F", "length_ang": 2.308, "bond_order": 0.17, "charge": -0.63, "hydrogen_bonds_accepted": 3, "angle_from_the_leaving_atom": 180}]}, "the products' complex"], "barrier_at_25_C_kJ_per_mol": {"ωB97M-V": 37.2, "PBE0-D3(BJ)": 45.2, "r²SCAN-D4": 35.0, "LC-ωPBE-D3(BJ)": 46.3, "CCSD(T)": 45.9, "ωB97M-V in C-PCM": 37.3}}, "net_reaction": {"about": "That bond's reaction with the neutral reagent, between separate molecules in the continuum with no explicit water, each at 1 mol/L but for water, which is pure. Against eight measured equilibria, ωB97M-V's net reactions are 28 kJ/mol (109%) too favourable for the four in which HF replaces a borate's OH, and 6 (47%) off on average for the rest. Against the NBS tables (Wagman et al., J. Phys. Chem. Ref. Data 11, Suppl. 2, 1982), ωB97M-V in SMD hydrates a lone HF 14 kJ/mol (43%) too weakly, and a water 4 kJ/mol (16%) too strongly, which by itself makes the side with HF too high.", "smiles": "F + O[Si](Cl)(O[SiH3])O[SiH3] >> Cl + O[Si](F)(O[SiH3])O[SiH3]", "free_energy_at_25_C_kJ_per_mol": {"ωB97M-V": -44.0, "PBE0-D3(BJ)": -37.7, "r²SCAN-D4": -46.3, "LC-ωPBE-D3(BJ)": -40.5, "CCSD(T)": -45.1, "ωB97M-V in C-PCM": -47.2}, "energy_without_thermal_terms_by_ωB97M-V_kJ_per_mol": -39.0}, "starts_in_the_search": 8926, "series": ["Si–Cl, with OH or OSiH₃ on the centre, in which what changes is the number of OSiH₃ groups on the centre", "Si(OSiH₃)₂(OH)–Cl with each etchant"], "structures_ang": {"the separate cluster": ["O 0.997 2.209 1.105", "Si 0.158 0.868 0.740", "Cl -1.193 0.438 2.253", "O 1.122 -0.408 0.574", "Si 1.432 -2.033 0.543", "O -0.663 1.200 -0.598", "Si -1.777 0.829 -1.763", "H 1.624 2.199 1.845", "H 2.869 -2.221 0.836", "H 1.109 -2.557 -0.803", "H 0.603 -2.710 1.566", "H -1.917 2.014 -2.637", "H -3.069 0.507 -1.117", "H -1.295 -0.334 -2.544"], "the reactants' complex": ["O 1.527 -1.805 0.344", "Si 1.627 -0.227 0.600", "O 1.174 0.670 -0.684", "Si 1.633 1.116 -2.217", "O 0.758 0.263 1.868", "Si 0.135 1.481 2.793", "Cl 3.625 0.191 0.979", "F -0.624 -2.737 -0.364", "O -2.228 -1.251 1.066", "O -1.821 0.944 -0.569", "O -1.312 -1.225 -2.464", "H 0.624 -2.220 0.044", "H 2.050 -0.079 -2.985", "H 0.464 1.763 -2.849", "H 2.761 2.071 -2.122", "H -0.086 2.682 1.955", "H 1.091 1.795 3.881", "H -1.146 1.011 3.362", "H -3.128 -1.601 0.994", "H -1.660 -1.880 0.543", "H -0.857 1.063 -0.522", "H -2.008 0.215 0.070", "H -1.043 -1.832 -1.733", "H -1.556 -0.406 -1.989"], "saddle 1": ["O -1.516 2.159 0.348", "Si -0.011 2.232 -0.279", "O 0.206 1.841 -1.845", "Si 0.369 0.455 -2.737", "O 1.253 2.009 0.722", "Si 1.985 0.761 1.522", "Cl 0.099 4.362 -0.465", "F -0.072 -0.034 -0.121", "O 0.616 -2.587 -0.026", "O -1.421 -2.948 1.897", "O -2.434 -0.484 0.761", "H -1.919 1.285 0.537", "H 1.552 -0.335 -2.336", "H -0.859 -0.370 -2.728", "H 0.587 0.932 -4.127", "H 1.054 0.057 2.431", "H 2.637 -0.188 0.593", "H 3.042 1.401 2.345", "H 0.443 -1.615 -0.095", "H 1.533 -2.657 0.281", "H -1.919 -2.143 1.648", "H -0.656 -2.927 1.280", "H -3.042 -0.723 0.045", "H -1.528 -0.482 0.349"], "intermediate 1": ["O 0.935 -1.696 2.280", "Si 0.110 -0.825 1.146", "O -0.393 0.694 1.472", "Si -1.653 1.587 2.042", "O -0.436 -1.546 -0.214", "Si -1.744 -2.261 -0.911", "Cl -1.921 -1.656 2.300", "F 1.539 -0.274 0.374", "O 1.810 2.493 -0.090", "O 1.626 1.964 -2.867", "O 1.824 -0.820 -2.385", "H 1.898 -1.638 2.177", "H -1.272 3.003 1.804", "H -2.905 1.304 1.305", "H -1.854 1.391 3.495", "H -2.012 -3.599 -0.337", "H -2.950 -1.408 -0.815", "H -1.389 -2.423 -2.344", "H 1.067 2.997 0.275", "H 1.643 1.572 0.190", "H 1.669 2.250 -1.928", "H 1.677 0.986 -2.804", "H 1.084 -1.337 -2.738", "H 1.645 -0.757 -1.428"], "saddle 2": ["O 1.320 0.724 -0.643", "Si 0.707 0.298 0.839", "O -0.424 1.244 1.536", "Si -2.073 1.323 1.586", "O 1.492 -0.774 1.782", "Si 1.393 -2.381 2.146", "Cl 2.421 2.013 1.670", "F -0.370 -0.809 0.164", "O 1.297 -1.145 -2.814", "O -0.638 1.869 -2.373", "O -1.565 -0.774 -2.425", "H 2.051 1.361 -0.564", "H -2.426 2.493 2.421", "H -2.623 1.500 0.221", "H -2.637 0.093 2.191", "H 0.063 -2.704 2.715", "H 1.627 -3.204 0.935", "H 2.445 -2.664 3.150", "H 0.321 -1.169 -2.863", "H 1.453 -0.521 -2.078", "H -1.196 2.425 -1.808", "H 0.085 1.564 -1.785", "H -1.379 0.188 -2.509", "H -1.343 -0.950 -1.494"], "the products' complex": ["O -1.357 1.366 -0.427", "Si -1.463 -0.191 -0.841", "O -0.119 -0.748 -1.526", "Si 1.145 -1.801 -1.638", "O -1.992 -1.081 0.385", "Si -1.913 -2.090 1.683", "Cl 1.339 -0.494 1.756", "F -2.613 -0.308 -1.971", "O -0.772 1.765 2.328", "O 0.628 2.762 -1.378", "O 2.688 1.580 -0.091", "H -0.613 1.931 -0.809", "H 0.998 -2.901 -0.662", "H 1.121 -2.363 -3.012", "H 2.418 -1.079 -1.438", "H -1.725 -1.316 2.927", "H -0.832 -3.083 1.507", "H -3.216 -2.798 1.748", "H -0.077 1.070 2.281", "H -1.130 1.752 1.419", "H 1.417 2.374 -0.912", "H 0.595 3.691 -1.103", "H 3.197 1.062 -0.734", "H 2.277 0.901 0.505"], "saddle 3": ["O 1.199 -1.188 1.957", "Si -0.182 -0.778 1.214", "O -0.614 0.784 1.196", "Si -1.639 1.928 0.614", "O -0.697 -1.695 -0.021", "Si -2.015 -2.187 -0.874", "Cl -1.530 -1.470 2.756", "F 1.260 -0.028 -0.425", "O 0.051 0.147 -2.759", "O 3.486 -1.000 0.413", "O 1.786 2.550 -0.166", "H 2.057 -1.112 1.477", "H -1.247 3.232 1.192", "H -1.567 1.984 -0.865", "H -3.029 1.600 1.017", "H -2.880 -1.021 -1.177", "H -1.541 -2.812 -2.128", "H -2.787 -3.178 -0.087", "H -0.741 0.678 -2.592", "H 0.485 0.067 -1.872", "H 2.769 -0.551 -0.107", "H 4.086 -0.291 0.687", "H 1.726 2.758 0.777", "H 1.566 1.586 -0.224"]}, "run_times": ["search by a learned potential (OrbMol-v2) plus a model of solvation (24 atoms): 795 s on 32 vCPUs (AMD EPYC).", "convergence of saddles, with the descents to their ends, by B3LYP-D4 in C-PCM water, in PySCF, 3 runs (24 atoms): 498 to 991 s each on 8 vCPUs (AMD EPYC, Intel Xeon).", "relaxation of the lowest candidates by B3LYP-D4 in C-PCM water, in PySCF, 5 runs (14 to 24 atoms): 41 to 881 s each on 8 vCPUs (AMD EPYC, Intel Xeon).", "vibrations by B3LYP-D4 in C-PCM water, in PySCF, 8 runs (14 to 24 atoms): 130 to 1,073 s each on 16 vCPUs (AMD EPYC, Intel Xeon).", "search by a learned potential (OrbMol-v2) plus a model of solvation, 3 runs (10 to 14 atoms): 109 to 170 s each on 16 vCPUs (AMD EPYC, Intel Xeon).", "relaxation of the lowest candidates by B3LYP-D4 in C-PCM water, in PySCF, 4 runs (2 to 14 atoms): 12 to 327 s each on 4 vCPUs (AMD EPYC, Intel Xeon).", "vibrations by B3LYP-D4 in C-PCM water, in PySCF, 3 runs (2 to 10 atoms): 7 to 75 s each on 4 vCPUs (AMD EPYC, Intel Xeon).", "search by a learned potential (OrbMol-v2) plus a model of solvation, 2 runs (2 atoms): 9 to 11 s each on 4 vCPUs (AMD EPYC).", "def2-TZVPD single points in PySCF, in four functionals in SMD water, and in ωB97M-V also in C-PCM and a vacuum, 11 runs (2 to 24 atoms): 9 to 784 s each on 4 vCPUs (AMD EPYC, Intel Xeon)."]}